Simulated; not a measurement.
{"formula": "BaZn2Sn2O7", "space_group": "I4/mmm", "property": "Bader charges", "method": {"name": "r²SCAN, with Bader's analysis of the density", "program": "our DFT code", "known_error": "In our tests on over 100 crystals, our DFT code's and VASP's mean charges of an element differed by 0.01 e in the median, and by about 0.3 e at most, in perchlorates, where our DFT code's match a calculation with all the electrons."}, "notes": ["Sites are numbered by element in the order of the structure's list, and are given only where an element's atoms differ by 0.05 e or more.", "A Bader charge is not an oxidation state: in a salt it's usually smaller, and in an alloy it also counts how the atoms share the space.", "Our own script averages the atoms' charges, and gives any maximum of the density on a bond between two like atoms of a non-metal or metalloid to those atoms.", "The values leave out spin–orbit coupling.", "The remaining notes are on the crystal's structure and ground state.", "The gap of an oxide of Zn, Cd, In or tetravalent Sn in r²SCAN is often half the real one."], "values": {"mean_charges_e": {"Ba": 1.59, "Zn": 1.35, "Sn": 2.59, "O": -1.35}, "charges_of_unlike_sites_e": {"O1": -1.4, "O2": -1.31, "O3": -1.36}, "mean_basin_volumes_Å3": {"Ba": 22.1, "Zn": 8.8, "Sn": 9.5, "O": 12.9}}, "structure": {"cell": {"a": 4.156, "c": 17.29}, "sites": [["Ba", "2a", 0, 0, 0], ["Zn", "4d", 0, 0.5, 0.25], ["Sn", "4e", 0, 0, 0.3831], ["O", "2b", 0, 0, 0.5], ["O", "4e", 0, 0, 0.2649], ["O", "8g", 0, 0.5, 0.1212]], "relaxed_in": "r²SCAN", "starting_structure": "a calculated one from the Alexandria database"}, "ground_state": {"method": "r²SCAN", "program": "our DFT code", "energy_above_hull_meV_per_atom": 75, "magnetic_order": "none"}, "run_times": {"this_property": ["Our DFT code, r²SCAN single point with Bader charges (12 atoms, 243 k-points): 11 s on 4 vCPUs (AMD EPYC)."]}}